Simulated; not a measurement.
{"formula": "In2RuI8", "space_group": "C2/m", "property": "vacancy", "of": {"defect": "Ru vacancy", "charge": 0}, "method": {"name": "r²SCAN+rVV10 supercell, relaxed in a fixed cell", "program": "dft", "known_error": "In 25 pure metals the vacancy's energy was 0.3 eV from the measured one on average and up to 1.1 eV off, and five vacancies other than O's in compounds with a gap were 0.2 to 1.1 eV too low; no alloy or metallic compound was checked, and of magnetic compounds only two oxides, whose O vacancies were 0.3 and 0.9 eV too high."}, "notes": ["Only the neutral defect was calculated, though in a crystal with a gap a charged one may cost less.", "The values leave out spin–orbit coupling.", "The remaining notes are on the crystal's structure and ground state.", "The gap of a halide in r²SCAN+rVV10 is typically 25 to 35% too narrow, by our tests."], "caution": "The crystal's structure or ground state is in some doubt; see the notes after the results.", "structure": {"cell": {"a": 14.9, "b": 8.087, "c": 7.114, "beta": 90.18}, "sites": [["In", "4i", 0.1561, 0, 0.5561], ["Ru", "2a", 0, 0, 0], ["I", "4i", 0.1631, 0, 0.1681], ["I", "4i", 0.3311, 0, 0.6616], ["I", "8j", 0.0616, 0.2367, 0.7652]], "relaxed_in": "r²SCAN+rVV10", "starting_structure": "a calculated one from the Alexandria database"}, "values": {"formation_energy_with_its_atom_put_in_its_element_eV": null, "element_as": null, "change_of_net_moment_muB": null}, "ground_state": {"method": "r²SCAN+rVV10", "program": "dft", "energy_above_hull_meV_per_atom": 48, "magnetic_order": "none"}, "notes_on_the_results": {"notes": ["Its energy isn't settled. Of the 55 atoms over 5.3 Å away, it moves 40 by more than the 0.5 Å that is allowed. The largest such move is In's 1.27 Å, so the supercell may be too small for it, or the crystal unstable. The crystal itself has a lower form, into which the defect lets it relax. With the atom put back, the supercell of 66 atoms relaxes to 47 meV per atom under the crystal, or 3.10 eV in all. There In has moved furthest, by 1.20 Å, and to within 0.1 Å the space group is P-1. In a supercell of 66 atoms that repeats every 14.2 Å, the calculation gave 0.31 eV for the vacancy, against hcp Ru (space group P6_3/mmc). That is after 0.85 eV was taken off, by an estimate, for electrons or holes that crowd the bands. The vacancy is set against the supercell relaxed without it, which lies 3.10 eV under the undistorted crystal. A lone vacancy's energy in this crystal may be very different, so nothing here counts as a value. A learned potential (PET-OMat) gave DFT its first guess. Eight further starting structures for DFT had a new bond or two between the vacancy's anions, or one anion moved into the empty site. One of the first kind gave the lowest form, though those anions moved apart again. Its lead over the other forms may include the crystal's own gain.", "The remaining notes are on the crystal's structure and ground state.", "The crystal's relaxation moved far from the starting structure."]}, "run_times": {"this_property": ["The learned potential PET-OMat, relaxations of a supercell with a vacancy (65 atoms, 1 defect position): 25 s on 16 vCPUs (Intel Xeon).", "r²SCAN+rVV10 relaxation in a fixed cell, 20 runs (3 k-points): from 20 s (65 atoms, 5 steps) to 5.6 min (65 atoms, spin-polarised, 4 steps) on 16 vCPUs, summing to 33 min.", "r²SCAN+rVV10 single point, 14 runs: from 15 s (65 atoms, 3 k-points) to 2.4 min (66 atoms, 8 k-points) on 16 vCPUs, summing to 15 min.", "r²SCAN+rVV10 single point, 2 runs (11 atoms): 15 s (18 k-points) and 23 s (48 k-points) on 4 vCPUs (Intel Xeon).", "Together these used 13 vCPU-hours.", "Its runs, timed or not, include those on the perfect crystal, but not any shared ones behind its element's energy."]}}